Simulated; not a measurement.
{"formula": "MnRu2Ir5", "space_group": "I4/mmm", "property": "electric field gradients and quadrupole couplings", "method": {"name": "r²SCAN", "program": "dft", "known_error": "These runs use the DFT code's usual PAW data, as the ground state did."}, "notes": ["The gradients are for atoms at rest. Vzz is the tensor's principal value of largest size. A coupling is the size of eQVzz/h, for the isotope's tabulated quadrupole moment Q (Stone, IAEA, INDC(NDS)-0833, 2021). A site's number counts its element's sites in the structure's order.", "Spin–orbit coupling is left out, which can move the gradients at and beside Ir. In our tests it moved some heavy elements' by next to nothing, and Bi's in Bi₂Se₃ by over half.", "The gradients are those of the magnetic state, whose order, uneven filling of the orbitals or slight distortion can give a site a gradient or an asymmetry that the structure's symmetry forbids. Where it makes a site's atoms differ, the largest is given. An NQR line leaves out the hyperfine field of that order, which would split it.", "The remaining notes are on the crystal's structure and ground state.", "r²SCAN can give a metal moments that are too large, or that the real one lacks, and can choose the wrong order."], "caution": "Some of these results are doubtful; see the notes after them.", "values": {"sites": {"Mn": {"Vzz_1e21_V_per_m2": -0.68, "asymmetry": 0.0, "isotope": "55Mn", "quadrupole_coupling_size_MHz": 5.43, "highest_NQR_line_MHz": 1.63}, "Ru": {"Vzz_1e21_V_per_m2": -0.86, "asymmetry": 0.0, "isotope": "101Ru", "quadrupole_coupling_size_MHz": 9.59, "highest_NQR_line_MHz": 2.88}, "Ir1": {"Vzz_1e21_V_per_m2": -5.94, "asymmetry": 0.0, "Vzz_axis": "along c", "isotope": "191Ir", "quadrupole_coupling_size_MHz": 117, "highest_NQR_line_MHz": 58.6}, "Ir2": {"Vzz_1e21_V_per_m2": -3.07, "asymmetry": 0.38, "Vzz_axis": "at right angles to c", "isotope": "191Ir", "quadrupole_coupling_size_MHz": 60.6, "highest_NQR_line_MHz": 31.0}}}, "structure": {"cell": {"a": 3.808, "c": 15.34}, "sites": [["Mn", "2a", 0, 0, 0], ["Ru", "4e", 0, 0, 0.2491], ["Ir", "2b", 0, 0, 0.5], ["Ir", "8g", 0, 0.5, 0.127]], "relaxed_in": "r²SCAN", "starting_structure": "a calculated one from the Alexandria database"}, "ground_state": {"method": "r²SCAN", "program": "dft", "energy_above_hull_meV_per_atom": 14, "magnetic_order": "ferromagnetic"}, "notes_on_the_results": {"notes": ["By Löwdin's projections in the DFT code, Ir1's d orbitals hold 7.94 electrons, and dxy + dx²−y² − (dxz + dyz)/2 − dz² is +0.08, with z along the axis of Vzz; Ir2's d orbitals hold 7.88 electrons, and dxy + dx²−y² − (dxz + dyz)/2 − dz² is +0.04, with z along the axis of Vzz. These counts move charge from anions to cations, so they compare only between sites with like neighbours, and to about 0.03 electron. A positive imbalance makes Vzz more positive, but uneven p orbitals, which aren't counted, often outweigh it.", "The gradient at Ir1 and Ir2 is less sure than the known error says.", "At Mn and Ru, a coarser mesh of k-points may change the gradient by up to a quarter, or by 0.04 × 10²¹ V/m² where it is small."]}, "run_times": {"this_property": ["r²SCAN single point with electric field gradients (8 atoms, 3,888 k-points, spin-polarised): 76 s on 16 vCPUs (Intel Xeon).", "r²SCAN single point with electric field gradients on a coarser k-mesh as a check (8 atoms, 1,728 k-points, spin-polarised): 2.0 min on 4 vCPUs (Intel Xeon).", "r²SCAN single point (8 atoms, 800 k-points, spin-polarised): 73 s on 4 vCPUs (AMD EPYC).", "Together these used 33 vCPU-minutes."]}}